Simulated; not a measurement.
{"formula": "V4AlC2", "space_group": "Cmcm", "property": "electric field gradients and quadrupole couplings", "method": {"name": "r²SCAN", "program": "dft", "known_error": "In our tests on 74 crystals, 83 quadrupole couplings of various elements lay typically 10% from the measured ones, and within 25% four times in five, though small ones can be far off."}, "notes": ["The gradients are for atoms at rest. Vzz is the tensor's principal value of largest size. A coupling is the size of eQVzz/h, for the isotope's tabulated quadrupole moment Q (Stone, IAEA, INDC(NDS)-0833, 2021). A site's number counts its element's sites in the structure's order."], "caution": "Some of these results are doubtful; see the notes after them.", "values": {"sites": {"V1": {"Vzz_1e21_V_per_m2": 5.9, "asymmetry": 0.56, "isotope": "51V", "quadrupole_coupling_size_MHz": 7.42, "highest_NQR_line_MHz": 1.54}, "V2": {"Vzz_1e21_V_per_m2": 5.05, "asymmetry": 0.69, "isotope": "51V", "quadrupole_coupling_size_MHz": 6.35, "highest_NQR_line_MHz": 1.29}, "V3": {"Vzz_1e21_V_per_m2": 3.59, "asymmetry": 0.5, "isotope": "51V", "quadrupole_coupling_size_MHz": 4.51, "highest_NQR_line_MHz": 0.942}, "Al": {"Vzz_1e21_V_per_m2": -0.55, "asymmetry": 0.7, "Vzz_axis": "along b", "isotope": "27Al", "quadrupole_coupling_size_MHz": 1.95, "highest_NQR_line_MHz": 0.543}, "C": {"Vzz_1e21_V_per_m2": -0.39, "asymmetry": 0.84}}}, "structure": {"cell": {"a": 3.034, "b": 9.915, "c": 10.487}, "sites": [["V", "4a", 0, 0, 0], ["V", "4c", 0, 0.4067, 0.25], ["V", "8f", 0, 0.2563, 0.6041], ["Al", "4c", 0, 0.1085, 0.25], ["C", "8f", 0, 0.3656, 0.0593]], "relaxed_in": "r²SCAN", "starting_structure": "a calculated one from the Alexandria database"}, "ground_state": {"method": "r²SCAN", "program": "dft", "energy_above_hull_meV_per_atom": 101, "magnetic_order": "none"}, "notes_on_the_results": {"notes": ["By Löwdin's projections, Al's p orbital along the axis of Vzz holds 0.87 electrons, and the two across it 0.85 each on average. These counts move charge from anions to cations, so they compare only between sites with like neighbours, and to about 0.03 electron. In our tests an imbalance of under 0.2 electron followed the gradient poorly.", "At V1, V2, V3 and C, a coarser mesh of k-points may change the gradient by up to a quarter, or by 0.04 × 10²¹ V/m² where it is small.", "Where the asymmetry is near 1, Vzz's sign and axis say little."]}, "run_times": {"this_property": ["r²SCAN single point with electric field gradients, 2 runs (14 atoms): 11 s (576 k-points) and 16 s (1,176 k-points) on 16 vCPUs (AMD EPYC).", "r²SCAN single point (14 atoms, 576 k-points): 12 s on 16 vCPUs (AMD EPYC).", "Together these used 10 vCPU-minutes."]}}